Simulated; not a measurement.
{"formula": "BaCr5Se8", "space_group": "C2/m", "property": "band gap", "method": {"name": "HSE06, without phonons or spin–orbit coupling", "program": "dft", "known_error": "In our tests HSE06 and r²SCAN disagreed on which magnets are half-metals, as on Co₂MnSi and Co₂FeSi, and we have no test of one spin's gap against measurement."}, "notes": ["HSE06 exaggerates a metal's splitting of the spins, and can make a half-metal of one that really has no such gap, or no moments.", "The calculation keeps the crystal's symmetry, so it could miss a gap that needs orbitals or charges to order, or atoms to pair.", "The remaining notes are on the crystal's structure and ground state.", "Without a U, r²SCAN can turn an insulating sulfide or selenide with moments into a metal, as r²SCAN did GaV₄S₈ in our tests, though most such metals had no gap in HSE06 either.", "r²SCAN can give a metal moments that are too large, or that the real one lacks, and can choose the wrong order.", "r²SCAN's large moments on Cr made several metals' volumes over 5% too large in our tests."], "values": {"band_gap_eV": 0.0, "gap_of_one_spin_eV": 1.65}, "structure": {"cell": {"a": 18.691, "b": 3.765, "c": 8.935, "beta": 105.02}, "sites": [["Ba", "2a", 0, 0, 0], ["Cr", "2d", 0, 0.5, 0.5], ["Cr", "4i", 0.157, 0, 0.4717], ["Cr", "4i", 0.2035, 0, 0.8334], ["Se", "4i", 0.0729, 0, 0.6572], ["Se", "4i", 0.2645, 0, 0.3461], ["Se", "4i", 0.3334, 0, 0.0105], ["Se", "4i", 0.4175, 0, 0.6864]], "relaxed_in": "r²SCAN", "starting_structure": "a calculated one from the Alexandria database"}, "ground_state": {"method": "r²SCAN", "program": "dft", "energy_above_hull_meV_per_atom": 25, "band_gap_eV": 0.0, "magnetic_order": "ferromagnetic"}, "notes_on_the_results": {"notes": ["It is a half-metal in HSE06: the minority spin has a gap of 1.65 eV, with the Fermi level about 1.1 eV above the gap's lower edge.", "In r²SCAN it is a half-metal too."]}, "run_times": {"this_property": ["HSE06 single point with band energies (14 atoms, 60 k-points, bands at 13 k-points, spin-polarised): 2.0 min on 16 vCPUs (AMD EPYC).", "HSE06 single point with band energies (14 atoms, 60 k-points, bands at 13 k-points, spin-polarised): 81 s on 32 vCPUs (AMD EPYC).", "PBEsol+U single point, 6 runs (14 atoms, 10 k-points, spin-polarised): 9 to 15 s each on 4 vCPUs (AMD EPYC), summing to 76 s.", "PBEsol+U search for the lowest filling of the orbitals (14 atoms, 10 k-points, spin-polarised, light settings): 2.5 min on 4 vCPUs (AMD EPYC).", "Together these used 91 vCPU-minutes."]}}